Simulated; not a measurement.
{"formula": "S", "space_group": "R-3", "property": "relaxed structure and ground state", "method": {"name": "vdW-DF-cx", "program": "VASP 6.6.1", "in_general": "The crystal is relaxed with density functional theory in VASP, a plane-wave PAW code, using vdW-DF-cx, a nonlocal van der Waals functional, with spin. DFT starts from a learned potential's guess (PET-MAD or PET-OMat) where that lies near the starting structure, and from the starting structure too where the guess goes far. A few collinear magnetic orders are tried wherever a moment survives, and the relaxation keeps the starting symmetry unless such an order lowers it. All this is at 0 K, for perfectly ordered crystals, without zero-point energy, spin–orbit coupling or a Hubbard U. VASP gives the energies, forces and stresses, and our own optimiser moves the atoms and the cell, with the stress corrected for the finite cutoff."}, "values": {"volume_Å3_per_atom": 22.07, "density_g_per_cm3": 2.41, "formation_energy_eV_per_atom": 0.028, "band_gap_eV": 1.8, "least_direct_gap_eV": 1.93, "magnetic_order": "none"}, "structure": {"cell": {"a": 10.543, "c": 4.126}, "sites": [["S", "18f", 0.0425, 0.1956, 0.1101]], "relaxed_in": "vdW-DF-cx", "starting_structure": "a measured one from the Crystallography Open Database", "before_relaxation": {"space_group": "R-3", "cell": {"a": 10.818, "c": 4.28}, "sites": [["S", "18f", 0.0428, 0.1882, 0.1055]]}}, "measured": ["Measured at an unlisted temperature: a = 10.818 Å and c = 4.280 Å (Donohue et al., Journal of the American Chemical Society, 1961; COD 9012311). The relaxed volume is 8.4% smaller. In the measured cell, the relaxed fractional coordinates put every atom within 0.09 Å of its measured place."], "notes_on_the_results": {"notes": ["Relaxed S: space group R-3, 6 atoms in the primitive cell, 22.07 Å³ per atom, 2.41 g/cm³", "Neighbours: S has 2 S at 2.09 Å (102° apart).", "The strongest bonds, judged by their lengths, form separate S₆ groups, and the shortest contact between those is S–S at 3.28 Å.", "Formation energy: 0.028 eV per atom, from orthorhombic S₈ (space group Fddd).", "Magnetism: no moments survive from a start with parallel spins.", "Band gap (vdW-DF-cx): 1.80 eV, indirect, from the zone-boundary point k = (0, 1, 0.5) to a point near k = (0.48, −0.41, 0.15). The least direct gap is 1.93 eV, at the zone-boundary point k = (0, 1, 0.5). Here k is in the reciprocal axes of the conventional cell."]}, "run_times": {"this_calculation": ["VASP, vdW-DF-cx single point (6 atoms, 54 k-points, spin-polarised, light settings): 21 s on 16 vCPUs (Intel Xeon).", "The learned potential PET-OMat, finite-difference Hessian to precondition DFT's relaxation, 3 runs (6 atoms): 9 to 11 s each on 4 vCPUs (Intel Xeon), summing to 31 s.", "VASP, vdW-DF-cx relaxation, 3 runs (6 atoms): from 45 s (54 k-points, 3 steps) to 2.0 min (54 k-points, 7 steps) on 16 vCPUs, summing to 4.0 min.", "VASP, vdW-DF-cx single point with band energies (6 atoms, 112 k-points, bands at 178 k-points): 64 s on 16 vCPUs (AMD EPYC).", "Together these used 90 vCPU-minutes."]}}